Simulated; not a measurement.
{"formula": "Li2GdYF8", "space_group": "I-4", "property": "magnetic ordering temperature, exchange couplings and magnons", "method": {"name": "r²SCAN fit to collinear orders' energies, with a classical Monte Carlo", "program": "The DFT code and UppASD 6.0.2", "known_error": "Our tests had too few crystals with such spins to give its error."}, "notes": ["These values belong to the calculated collinear order, which may well not be the real one, and another order would have others.", "The couplings are from the energies of collinear orders, with the relaxed crystal held. 6 runs were made, in cells of up to 24 atoms. The k-meshes have 40 to 75 points.", "The remaining notes are on the crystal's structure and ground state.", "The gap of a halide in r²SCAN is typically 25 to 35% too narrow, by our tests.", "r²SCAN can choose the wrong magnetic order, or give one to a crystal that really has none."], "caution": "The crystal's structure or ground state is in some doubt; see the notes after the results.", "values": {"curie_temperature_K": null}, "structure": {"cell": {"a": 5.183, "c": 10.843}, "sites": [["Li", "2a", 0, 0, 0], ["Li", "2c", 0, 0.5, 0.25], ["Gd", "2b", 0, 0, 0.5], ["Y", "2d", 0, 0.5, 0.75], ["F", "8g", 0.1587, 0.2795, 0.9179], ["F", "8g", 0.1653, 0.7795, 0.3292]], "relaxed_in": "r²SCAN", "starting_structure": "a calculated one from the Alexandria database"}, "ground_state": {"method": "r²SCAN", "program": "dft", "energy_above_hull_meV_per_atom": 2, "magnetic_order": "ferromagnetic", "kind_of_order_is_decided_in_this_method": false}, "notes_on_the_results": {"notes": ["They are fitted to E = −Σ J e·e over pairs of unit vectors, so a positive J favours parallel spins. There are 3 couplings, out to 7.3 Å, which take in those of longer bonds. They have as many terms as there are energies, so nothing tests the fit. The spins are Gd 7.0 μB, by the orders' net moments.", "No coupling reaches 0.01 meV, so its spins are as good as free, and there are no values.", "The remaining notes are on the crystal's structure and ground state.", "The magnetic order is undecided, since the lowest states are too close to rank with confidence."]}, "run_times": {"this_property": ["r²SCAN single point, 6 runs (24 atoms, spin-polarised): from 16 s (40 k-points) to 23 s (75 k-points) on 16 vCPUs (Intel Xeon), summing to 1.9 min."]}}